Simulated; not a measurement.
{"material": "amorphous Zr₇₉Al₂₁ oxide", "family": "amorphous high-κ oxides", "design": {"base": "Zr", "second": "Al", "second_percent": 21, "third": null, "third_percent": 0, "fourth": null, "fourth_percent": 0, "nitrogen": 0}, "nominal_atomic_percent": {"Al": 7.25, "O": 65.46, "Zr": 27.29}, "method": "One cell of this glass, which learned potentials quenched from the melt and DFT then relaxed. One cell's values scatter about the glass's. Springs kept the hot anions from pairing. So fast a quench leaves more disorder than a real glass has, and the composition may really crystallise or unmix. VASP then calculated the cells in r²SCAN+rVV10 at one k-point, without spin. A cell counts as relaxed if no force is over 0.15 eV/Å. A learned potential proposes how the ions follow a strain or a field, and directions in which it slides are pinned. That can leave one cell's modulus a fifth too high. The moduli are Voigt's averages, an upper bound. Neighbours are counted within 1.32 times the cation's usual distance to its three nearest anions, and their means are over the cations. The mean bond length averages each kind of bond's median. The formation energy is from the elements' crystals and molecules, whose runs had their own cutoff and k-meshes, with no correction. The electrons' responses are plain r²SCAN's. The spectrum is of independent electrons on a finer mesh, with the empty bands raised by HSE06's shift. Tauc's line is fitted where α is 30,000 to 200,000 per cm, and no gap is given where it ends well below the cells' lowest transitions. The index is at 633 nm, from ε∞ in a finite field, with that spectrum's dispersion.", "check_against_measurements": {"summary": "Against measurements on dense films and bulk glasses of oxides and oxynitrides, this method's mean error, and its root-mean-square error in a change, were: density 1% low and 5% (45 cases); Young's modulus 18% low and 21% (29 cases); index 1% high and 3% (34 cases); dielectric constant κ 3% low and 37% (76 cases); Tauc gap 13% low and 23% (31 cases, and 1 with no value). Over amorphous materials of all sorts, they were 1% high and 2% for 50 bond lengths, and 1% high and 13% for 53 coordination numbers. No formation energy or thermal conductivity was compared.", "properties": {"density": {"bar": "met", "least_change_taken_as_resolved": "12%"}, "Young's modulus": {"bar": "missed, with an error in a change of 21% (23% among films), against a bar of 11% and 64% for predicting no change", "least_change_taken_as_resolved": "26%"}, "refractive index": {"bar": "missed, with an error in a change of 4.1% among films, against a bar of 3.5% and 19% for predicting no change", "least_change_taken_as_resolved": "7%"}, "dielectric constant κ": {"bar": "missed, with an error in a change of 37% (45% among films), against a bar of 15% and 90% for predicting no change", "least_change_taken_as_resolved": "57%"}, "Tauc gap": {"bar": "missed, with an error in a change of 23%, against a bar of 9% and 39% for predicting no change", "least_change_taken_as_resolved": "26%"}, "mean bond length": {"bar": "missed, with an error in a change of 2.7% among films, against a bar of 2% and 22% for predicting no change", "least_change_taken_as_resolved": "4%"}, "mean coordination number": {"bar": "missed, with an error in a change of 13% (15% among films), against a bar of 10% and 69% for predicting no change", "least_change_taken_as_resolved": "17%"}}}, "known_limit": "In the comparison with measurements, five of nine films with much La or Zr had a calculated κ of 1.6 to 1.8 times the measured one, though two of LaLuO₃ had a third too little. So a rise in κ that comes from adding either may not be real.", "atoms_in_the_cell": {"Al": 6, "O": 63, "Zr": 27}, "density_g_per_cm3": 5.321, "youngs_modulus_gpa": 145.585, "mean_coordination": 6.242, "mean_bond_length_angstrom": 2.078, "formation_energy_ev_per_atom": -3.58, "static_dielectric_constant": 25.606, "refractive_index": 2.156, "tauc_gap_ev": 5.072, "bulk_modulus_gpa": 150.994, "shear_modulus_gpa": 54.351, "electronic_dielectric_constant": 4.494, "hse06_gap_between_levels_at_gamma_ev": 4.994, "failures": [], "structure_from_the_learned_potential": {"cubic_cell_side_angstrom": 10.445, "positions_angstrom": {"Al": [[9.566, 9.091, 5.013], [10.244, 1.581, 6.761], [2.61, 2.091, 5.424], [1.737, 9.794, 3.722], [7.678, 9.0, 8.258], [4.365, 8.333, 2.916]], "O": [[2.596, 10.35, 10.024], [4.449, 4.665, 5.008], [7.335, 8.289, 9.871], [0.718, 0.393, 7.856], [2.452, 8.452, 5.04], [6.672, 3.166, 3.603], [8.333, 0.62, 0.5], [3.543, 2.465, 7.002], [0.173, 9.902, 0.433], [9.066, 2.856, 5.728], [2.044, 8.013, 8.24], [3.073, 9.54, 2.6], [1.687, 2.566, 9.351], [8.81, 7.537, 4.513], [8.24, 0.196, 8.543], [5.213, 7.322, 8.691], [5.756, 6.97, 2.498], [5.445, 9.109, 1.611], [3.71, 10.316, 7.257], [4.606, 4.484, 2.289], [8.658, 1.722, 2.747], [1.127, 7.163, 1.506], [1.966, 0.436, 5.152], [5.209, 0.09, 9.633], [6.884, 4.631, 6.071], [10.163, 3.73, 3.24], [3.095, 1.749, 1.858], [8.632, 8.148, 1.933], [0.186, 8.891, 3.55], [6.353, 6.856, 4.945], [0.097, 8.451, 6.378], [8.075, 9.957, 3.873], [9.633, 5.328, 6.31], [4.321, 5.568, 10.297], [5.639, 1.358, 1.547], [8.061, 5.429, 3.05], [1.837, 5.743, 6.765], [1.859, 5.783, 9.652], [4.199, 7.024, 6.497], [2.146, 3.22, 4.061], [6.821, 5.878, 0.441], [9.557, 5.321, 0.935], [3.449, 7.814, 0.412], [6.478, 8.988, 6.916], [4.651, 2.602, 9.759], [1.085, 2.679, 6.244], [6.694, 2.836, 8.189], [9.725, 5.132, 8.77], [4.308, 1.784, 4.719], [0.71, 0.663, 2.784], [7.243, 3.238, 0.357], [10.162, 2.601, 0.696], [1.776, 4.258, 1.302], [6.446, 1.353, 5.931], [9.483, 0.365, 5.662], [3.4, 6.821, 3.14], [9.584, 2.495, 8.251], [4.807, 4.81, 7.795], [8.349, 7.423, 7.677], [5.311, 9.156, 4.229], [10.217, 7.661, 9.43], [0.942, 5.985, 4.175], [7.252, 5.392, 8.524]], "Zr": [[6.272, 6.623, 6.968], [9.934, 0.942, 9.611], [4.083, 0.074, 1.003], [1.901, 9.482, 6.769], [6.682, 1.353, 9.912], [9.974, 6.75, 2.818], [8.509, 6.518, 9.904], [2.934, 5.875, 1.347], [8.012, 1.531, 4.611], [2.889, 6.434, 5.084], [5.229, 10.187, 5.938], [8.482, 3.7, 1.952], [8.405, 4.019, 7.442], [5.842, 4.339, 9.681], [7.158, 8.133, 3.508], [1.25, 2.541, 2.353], [0.647, 4.151, 9.992], [1.49, 8.413, 10.314], [4.69, 2.572, 2.844], [5.292, 3.3, 6.322], [3.437, 6.306, 8.37], [0.345, 4.205, 5.085], [5.613, 7.523, 0.252], [0.092, 6.796, 7.527], [6.062, 5.231, 3.732], [3.28, 1.493, 8.799], [9.368, 10.243, 2.093]]}}, "structure_relaxed_by_dft": {"cubic_cell_side_angstrom": 10.427, "positions_angstrom": {"Al": [[9.549, 9.067, 5.01], [10.21, 1.582, 6.75], [2.602, 2.086, 5.419], [1.742, 9.769, 3.716], [7.664, 8.997, 8.238], [4.364, 8.327, 2.908]], "O": [[2.589, 10.317, 9.995], [4.43, 4.663, 4.991], [7.337, 8.29, 9.856], [0.713, 0.395, 7.834], [2.469, 8.448, 5.027], [6.665, 3.164, 3.578], [8.337, 0.634, 0.502], [3.515, 2.477, 6.993], [0.175, 9.886, 0.434], [9.051, 2.835, 5.729], [2.035, 7.994, 8.228], [3.064, 9.517, 2.575], [1.632, 2.512, 9.365], [8.8, 7.517, 4.505], [8.231, 0.206, 8.527], [5.209, 7.326, 8.676], [5.746, 6.968, 2.478], [5.433, 9.104, 1.601], [3.7, 10.304, 7.258], [4.601, 4.48, 2.265], [8.668, 1.722, 2.761], [1.133, 7.143, 1.504], [1.957, 0.435, 5.145], [5.212, 0.081, 9.614], [6.866, 4.618, 6.046], [10.144, 3.759, 3.239], [3.089, 1.753, 1.856], [8.628, 8.127, 1.914], [0.19, 8.872, 3.548], [6.344, 6.846, 4.928], [0.101, 8.424, 6.362], [8.061, 9.935, 3.873], [9.609, 5.321, 6.295], [4.304, 5.558, 10.271], [5.644, 1.351, 1.554], [8.038, 5.441, 3.035], [1.831, 5.72, 6.744], [1.841, 5.756, 9.611], [4.195, 7.029, 6.49], [2.143, 3.22, 4.068], [6.805, 5.867, 0.446], [9.545, 5.299, 0.93], [3.443, 7.788, 0.397], [6.465, 8.974, 6.9], [4.624, 2.588, 9.751], [1.079, 2.67, 6.244], [6.673, 2.834, 8.17], [9.691, 5.121, 8.751], [4.298, 1.77, 4.714], [0.726, 0.656, 2.774], [7.227, 3.228, 0.354], [10.133, 2.6, 0.717], [1.776, 4.244, 1.297], [6.423, 1.351, 5.931], [9.464, 0.356, 5.657], [3.409, 6.816, 3.135], [9.559, 2.499, 8.243], [4.794, 4.798, 7.781], [8.332, 7.418, 7.663], [5.31, 9.138, 4.215], [10.203, 7.634, 9.424], [0.965, 5.98, 4.164], [7.229, 5.389, 8.506]], "Zr": [[6.261, 6.627, 6.956], [9.951, 0.962, 9.6], [4.077, 0.09, 0.995], [1.895, 9.458, 6.756], [6.696, 1.342, 9.876], [9.966, 6.727, 2.815], [8.493, 6.508, 9.896], [2.937, 5.858, 1.354], [7.988, 1.51, 4.614], [2.901, 6.405, 5.069], [5.199, 10.17, 5.917], [8.456, 3.679, 1.956], [8.379, 4.014, 7.426], [5.821, 4.328, 9.675], [7.156, 8.109, 3.49], [1.24, 2.546, 2.358], [0.628, 4.149, 9.979], [1.493, 8.403, 10.301], [4.689, 2.567, 2.839], [5.277, 3.298, 6.333], [3.431, 6.306, 8.358], [0.353, 4.204, 5.091], [5.614, 7.524, 0.248], [0.094, 6.775, 7.523], [6.058, 5.227, 3.717], [3.256, 1.487, 8.781], [9.365, 10.225, 2.088]]}}, "run_times": ["melt and quench on the learned potential PET-MAD-S 1.6 (with VASP's single points, to correct its pressure), 6 runs (96 to 104 atoms): 3,431 to 15,597 s each on 4 vCPUs (AMD EPYC, Intel Xeon).", "r²SCAN+rVV10 relaxation in VASP, 6 runs (96 to 104 atoms): 263 to 486 s each on 16 vCPUs (AMD EPYC, Intel Xeon).", "r²SCAN response to a field in VASP, 4 runs (96 to 101 atoms): 927 to 1,579 s each on 16 vCPUs (AMD EPYC, Intel Xeon).", "r²SCAN+rVV10 force constants in VASP, 4 runs (96 to 101 atoms): 457 to 613 s each on 16 vCPUs (AMD EPYC).", "r²SCAN+rVV10 elastic constants in VASP, 6 runs (96 to 104 atoms): 596 to 1,074 s each on 16 vCPUs (AMD EPYC, Intel Xeon).", "HSE06 levels in VASP, 4 runs (96 to 101 atoms): 163 to 241 s each on 16 vCPUs (AMD EPYC, Intel Xeon).", "r²SCAN optical spectrum in VASP, 4 runs (96 to 101 atoms): 578 to 781 s each on 16 vCPUs (AMD EPYC, Intel Xeon)."]}